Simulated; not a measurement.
{"property": "core-level binding energies and their shifts (XPS)", "surface": "bare monoclinic ZrO₂(-111)", "species": "GeCl4 (germanium tetrachloride), after a reaction on the surface. It is split into Cl3Ge (bonded to the surface's O and Zr) and Cl (bonded to the surface's Zr). Within the adsorbate 1 Ge–Cl bond opened.", "structure_from": "r²SCAN+rVV10 in our DFT code relaxed it, after a search with a learned potential. That search was for the whole adsorbate and met this product on the way, so other products may lie lower, and the barrier to it wasn't calculated. In that functional it lies at -2.49 eV from the clean slab and the free adsorbate.", "series": ["Core levels of the products of the adsorption of the compounds MCl4 on bare monoclinic ZrO₂(-111), changing the central atom M", "Core levels of the products of the adsorption of GeCl4 on bare oxides, changing the oxide"], "slab": "The slab was cut from the bulk crystal, with 3 trilayers, of which the lowest is held. Its back is bare and relaxed. Here its cell has 72 O, 36 Zr, Ge and 4 Cl in all, on 1.33 nm², which makes 0.75 of the added species per nm².", "definition": "A binding energy is the energy that takes one electron out of that atom's core shell, with the other electrons relaxed and the nuclei held, as in the main line of an X-ray photoelectron spectrum (XPS). It counts from the clean face's vacuum level, with the substrate's own lines held where they are on the clean face, as spectra are aligned in practice. A measured spectrum counts from the sample's Fermi level, and so lies several eV lower, so it's the distances between the lines here, the substrate's included, that compare with one. A shift is this line less the other, so that a positive one is a higher binding energy. Its initial-state part is the change in the depth of the shell's Kohn–Sham level without a hole, and its final-state part is the rest, which is negative where the hole is better screened. Satellites, multiplets and vibrations are left out.", "method": "Plane-wave PAW DFT in VASP 6.6.1, in r²SCAN, HSE06 and PBEsol, all on that one structure, with a cutoff of 450 eV, real-space projectors, Gaussian smearing of 0.05 eV, the Γ point, and the Coulomb kernel cut off across the vacuum. The PAW files are O, Zr_sv, Ge_d and Cl_GW. Each energy is the difference of two self-consistent total energies, with and without the hole (ΔSCF). The hole is spherical and has no spin, and the rest of the core is frozen. The runs have no spin. The electron leaves the slab. Our own classical correction turns the thin slab, with a hole in every cell, into a thick solid with one hole. It treats the hole as a charge in a layered dielectric (after Komsa and Pasquarello, Phys. Rev. Lett. 110, 095505, 2013), whose permittivity is the slab's own answer to a field in r²SCAN. With a hole the bands' fillings are held, with few or no empty bands, so VASP's warnings of too few bands and of their order are expected. The energy is minimised until a step gains under 3 meV, or for at most 16 steps (twice, if those still gain over 30), in PBEsol from the ground state's orbitals, and then in each other functional from the last one's. That aims at the state which grows out of the ground state, though where the hole pulls an empty level down, electrons can drift into it. Ge's 3d shell is in the valence, so a hole in its 3p shell stands in for one in 3d. Charges are Bader's, from critic2, and count the hole's own. They're only a rough guide to a shift, since a hole makes its atom's basin swell, and the border between two atoms of one element moves easily. So a species' gain of Bader electrons overstates what the hole draws from the slab, most of all where its atom is bonded to the surface. A bond here is a distance within about 0.4 Å of the sum of two covalent radii.", "scale": "The calculation gives only differences, so each functional is made to match one measured line of each element, which no shift depends on: Ge 3d5/2 at 36.85 eV in GeH4 gas (our estimate from the unresolved doublet's 36.9 eV in Perry and Jolly, 1973, on a later calibration); Cl 2p3/2 at 207.39 eV in HCl gas (as given by Beach, 1985); Zr 3d5/2 at 178.8 eV from the Fermi level in zirconium (as given by the X-Ray Data Booklet), with HSE06 made to match r²SCAN on ZrCl4 gas instead; O 1s at 539.9 eV in H2O gas (as given by Ozaki et al., 2016). ", "known_errors": "Our lab check was on OH, water and small molecules on oxides, half of them on TiO₂. r²SCAN missed 14 measured shifts between two lines of one element in one sample by 0.30 eV on average, or 11% of their mean size (HSE06 by 0.31 eV and PBEsol by 0.29 eV), and by 1.1 at most, and had the right sign in 14 of the 14 of 0.2 eV or more. It missed 4 distances between lines of unlike elements by 0.34 eV on average, or 0.16% (HSE06 by 0.26 eV and PBEsol by 0.53 eV), and by 0.5 at most. That met our own marks. It had no case like this one, with such a species on this sort of substrate, so these values' errors may be larger. A transition metal's own line in a compound is less sure: r²SCAN missed 6 measured shifts of Ti, Cr, Fe and Co between gases by 0.45 eV on average, or 18% (HSE06 by 0.30 eV). The scale of Zr is set in a metallic crystal, and carries over to other materials less well. On such scales r²SCAN's binding energies of gases were off from measurements by -0.1 to +0.1 eV for Sn, -1.2 to -0.3 eV for Ti, -1.1 to -0.3 eV for Cr, +0.3 to +0.4 eV for Fe and +0.2 to +0.9 eV for Co (at most 0.3%), and no other element was tested. A distance between such a line and another element's has that error too, and shifts between like compounds should be surer. On the molecules by which we chose the PAW files, r²SCAN's shifts differed on average from those of all-electron PySCF, whose whole core relaxes, by 0.04 eV for Ge (1%; 5 molecules; 0.10 eV in the final-state part alone), 0.09 eV for Cl (3%; 7 molecules; 0.03 eV in the final-state part alone), 0.05 eV for Zr (2%; 4 molecules; 0.05 eV in the final-state part alone) and 0.03 eV for O (2%; 8 molecules; 0.05 eV in the final-state part alone). In tests on a few insulators and semiconductors, a line moved by 0.03 eV on average and 0.16 at most with the holes twice as far apart, at the same coverage (21 holes, in PBEsol); by 0.03 eV on average and 0.10 at most with a thicker slab (9 holes, in PBEsol); by 0.01 eV on average and 0.08 at most with a finer k-mesh (15 holes, in PBEsol); by 0.03 eV on average and 0.13 at most with a cutoff of 600 eV and exact projectors (9 holes, in r²SCAN). Between our thin slabs of one compound, the distance of the substrate's own lines from each other varies by up to about 0.4 eV (0.7 in SrTiO₃). No shift of a surface species from a free molecule was checked against measurements, and such a one also has the error of the face's vacuum level. The lines are for this coverage, and include the field of the species in the other cells. In three PBEsol tests outside metals, a quarter of the coverage moved a line by 0.14 to 0.37 eV, or 14 to 27% of the species' change to the vacuum level. A line also depends on its structure: bonds 0.02 Å shorter moved one molecule's Hf 4f by 0.22 eV.", "substrate": {"about": "Its own lines are of a hole on one atom near the clean slab's middle, which is only 4 Å under its outermost atoms, moved by their initial-state shifts to the mean of that element's atoms there.", "binding_energy_eV": {"Zr 3d5/2": {"r²SCAN": 186.73, "HSE06": 186.76, "PBEsol": 186.43}, "O 1s": {"r²SCAN": 535.15, "HSE06": 535.18, "PBEsol": 535.34}}, "standard_deviation_of_those_atoms'_levels_in_r²SCAN_eV": {"Zr": 0.09, "O": 0.29}, "electronic_permittivity_in_the_slab's_middle_in_r²SCAN": 4.9, "change_of_the_vacuum_level_from_the_clean_face's_in_r²SCAN_eV": 0.07}, "lines": [{"line": "Ge 3d5/2", "atom": "Ge1", "which_is": "Ge in Cl3Ge, bonded to 3 Cl, and to O of the surface", "atoms_like_it_with_itself": 1, "bond_lengths_ang": {"Cl": [2.1, 2.16, 2.18], "surface O": [1.72]}, "height_over_the_clean_face's_outermost_heavy_atom_ang": 1.7, "binding_energy_eV": {"r²SCAN": 38.05, "HSE06": 38.24, "PBEsol": 37.86}, "shifts": [{"from": "free GeCl4's Ge bonded to 4 Cl", "eV": {"r²SCAN": -1.36, "HSE06": -1.28, "PBEsol": -1.39}, "initial-state_part_in_r²SCAN_eV": -0.13, "final-state_part_in_r²SCAN_eV": -1.23}], "in_r²SCAN": {"bader_charge_without_and_with_the_hole_e": [2.07, 2.14], "species'_gain_of_bader_electrons_with_the_hole": 0.31, "correction_for_the_hole's_images_already_included_eV": 2.59}}, {"line": "Cl 2p3/2", "atom": "Cl2", "which_is": "Cl, bonded to 2 Zr of the surface", "atoms_like_it_with_itself": 1, "bond_lengths_ang": {"surface Zr": [2.63, 2.99]}, "height_over_the_clean_face's_outermost_heavy_atom_ang": 0.9, "binding_energy_eV": {"r²SCAN": 203.29, "HSE06": 203.32, "PBEsol": 203.36}, "shifts": [{"from": "free GeCl4's Cl bonded to Ge", "eV": {"r²SCAN": -3.23, "HSE06": -3.22, "PBEsol": -3.15}, "initial-state_part_in_r²SCAN_eV": -1.7, "final-state_part_in_r²SCAN_eV": -1.53}], "in_r²SCAN": {"bader_charge_without_and_with_the_hole_e": [-0.72, 0.0], "species'_gain_of_bader_electrons_with_the_hole": 0.23, "correction_for_the_hole's_images_already_included_eV": 2.41}}, {"line": "Cl 2p3/2", "atom": "Cl3", "which_is": "Cl in Cl3Ge, bonded to Ge, and to Zr of the surface", "atoms_like_it_with_itself": 2, "bond_lengths_ang": {"Ge": [2.18], "surface Zr": [3.0]}, "height_over_the_clean_face's_outermost_heavy_atom_ang": 2.0, "binding_energy_eV": {"r²SCAN": 205.37, "HSE06": 205.44, "PBEsol": 205.33}, "shifts": [{"from": "free GeCl4's Cl bonded to Ge", "eV": {"r²SCAN": -1.15, "HSE06": -1.1, "PBEsol": -1.17}, "initial-state_part_in_r²SCAN_eV": 0.12, "final-state_part_in_r²SCAN_eV": -1.27}], "in_r²SCAN": {"bader_charge_without_and_with_the_hole_e": [-0.54, 0.1], "species'_gain_of_bader_electrons_with_the_hole": 0.19, "range_of_the_like_atoms'_initial-state_shifts_from_this_one_eV": [0.0, 0.22], "correction_for_the_hole's_images_already_included_eV": 2.63}}, {"line": "Cl 2p3/2", "atom": "Cl4", "which_is": "Cl in Cl3Ge, bonded to Ge", "atoms_like_it_with_itself": 1, "bond_lengths_ang": {"Ge": [2.1]}, "height_over_the_clean_face's_outermost_heavy_atom_ang": 3.3, "binding_energy_eV": {"r²SCAN": 205.48, "HSE06": 205.56, "PBEsol": 205.44}, "shifts": [{"from": "free GeCl4's Cl bonded to Ge", "eV": {"r²SCAN": -1.04, "HSE06": -0.97, "PBEsol": -1.07}, "initial-state_part_in_r²SCAN_eV": 0.06, "final-state_part_in_r²SCAN_eV": -1.1}], "in_r²SCAN": {"bader_charge_without_and_with_the_hole_e": [-0.47, 0.17], "species'_gain_of_bader_electrons_with_the_hole": 0.23, "correction_for_the_hole's_images_already_included_eV": 2.76}}, {"line": "Zr 3d5/2", "atom": "Zr5", "which_is": "surface Zr bonded to 6 O, and to Cl of the species", "atoms_like_it_with_itself": 4, "bond_lengths_ang": {"O": [2.05, 2.14, 2.15, 2.18, 2.22, 2.22], "species Cl": [2.63]}, "height_over_the_clean_face's_outermost_heavy_atom_ang": -1.3, "binding_energy_eV": {"r²SCAN": 186.79, "HSE06": 186.83, "PBEsol": 186.47}, "shifts": [{"from": "the substrate's own line", "eV": {"r²SCAN": 0.06, "HSE06": 0.06, "PBEsol": 0.04}, "initial-state_part_in_r²SCAN_eV": 0.07, "final-state_part_in_r²SCAN_eV": -0.01}], "in_r²SCAN": {"bader_charge_without_and_with_the_hole_e": [2.63, 2.65], "range_of_the_like_atoms'_initial-state_shifts_from_this_one_eV": [-0.18, 0.16], "correction_for_the_hole's_images_already_included_eV": 2.22}}, {"line": "O 1s", "atom": "O6", "which_is": "surface O bonded to 2 Zr, and to Ge of the species", "atoms_like_it_with_itself": 1, "bond_lengths_ang": {"Zr": [2.2, 2.28], "species Ge": [1.72]}, "height_over_the_clean_face's_outermost_heavy_atom_ang": 0.1, "binding_energy_eV": {"r²SCAN": 536.52, "HSE06": 536.54, "PBEsol": 536.59}, "shifts": [{"from": "the substrate's own line", "eV": {"r²SCAN": 1.37, "HSE06": 1.36, "PBEsol": 1.25}, "initial-state_part_in_r²SCAN_eV": 0.93, "final-state_part_in_r²SCAN_eV": 0.44}], "in_r²SCAN": {"bader_charge_without_and_with_the_hole_e": [-1.28, -0.78], "correction_for_the_hole's_images_already_included_eV": 2.44}}], "agreement_of_the_functionals": {"shifts_whose_sign_they_agree_on": 5, "shifts_whose_sign_they_disagree_on": 0, "other_shifts_within_0.1_eV_of_zero_in_one_or_more": 1, "their_mean_span": "0.08 eV, or 6% of the shifts' mean size"}, "clean_face's_top_atoms'_binding_energies_in_r²SCAN_eV": ["O bonded to 2 Zr, 0.0 Å deep: 534.21", "Zr bonded to 6 O, 1.4 Å deep: 186.75", "O bonded to 3 Zr, 0.4 Å deep: 534.88", "Zr bonded to 7 O, 1.4 Å deep: 186.50", "O bonded to 4 Zr, 2.1 Å deep: 535.05", "O bonded to 3 Zr, 0.9 Å deep: 534.73", "O bonded to 3 Zr, 2.5 Å deep: 534.99"], "structure": {"about": "In Å, with z along the outward normal. The atoms with lines are numbered, and the rest of the species and the slab's nearest atoms follow.", "cell_ang": [[11.97, 0.0, 0.0], [-4.981, 11.115, 0.0], [0.0, 0.0, 23.0]], "atoms": ["Ge1 0.00 0.00 0.00", "Cl2 2.20 -2.35 -0.75", "Cl3 -1.52 1.52 0.34", "Cl4 1.37 0.15 1.59", "Zr5 1.58 -3.55 -3.00", "O6 0.54 0.56 -1.53", "Cl -1.03 -1.89 0.08", "O -0.37 -4.07 -2.58", "O 1.93 -5.57 -3.61", "O 2.79 -1.98 -3.82", "O 3.61 -4.10 -2.44", "Zr 1.73 -0.19 -3.23", "O 1.16 -3.65 -5.17", "O 0.35 -1.71 -3.11", "Zr -1.13 1.68 -2.62", "O -0.03 0.91 -4.11", "O 0.32 3.22 -2.52", "O -2.20 -0.22 -2.26", "O 3.52 -0.12 -2.19", "Zr 4.63 -2.11 -2.48", "Zr -1.62 -2.33 -2.83", "O 2.63 1.81 -3.63", "O 2.81 -7.59 -2.16", "Zr 2.29 -5.50 -5.70", "Zr 2.46 -2.07 -5.97", "O -2.83 -3.90 -2.13", "Zr 4.05 -6.05 -2.85", "O 3.60 -3.92 -5.88"]}, "run_times": ["the ground state of a slab in VASP, in PBEsol and then r²SCAN and then HSE06, with its answer to a field (113 atoms): 3,185 s on 16 vCPUs (Intel Xeon).", "a core hole of a slab in VASP, in PBEsol and then r²SCAN and then HSE06, 6 runs (113 atoms): 1,537 to 1,950 s each on 16 vCPUs (AMD EPYC, Intel Xeon)."]}